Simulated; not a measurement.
{"formula": "NaSbF4", "space_group": "P2_1/c", "property": "orbital make-up of the electronic states", "method": {"name": "r²SCAN+rVV10, with Löwdin's projections of the states", "program": "our DFT code", "known_error": "In our tests on 61 crystals, our DFT code and VASP agreed within 0.05 eV on a centre and 1 point on a share nine times in ten, but another choice of orbitals often changes a share by 10 to 60% of itself, and typically moves a centre by 0.1 eV, or by 0.3 for an early metal's d and 0.7 for a metal's p."}, "notes": ["Our DFT code projects the states on free atoms' orbitals, made orthogonal by Löwdin's method, and our own script averages over energy, so counts and shares are approximate.", "A shell's centre is the mean energy of the middle 80% of its filled states, over all its element's atoms, and its marks are the means around their 10% and 90% points. Its count includes its share of the bonds, so a formally empty shell has one too.", "What a shell has below the lowest energy that is counted, as in the 2s bands of N, O and F, is left out, so its count can be short.", "Energies are from the valence-band top, and states are counted down to −12 eV, or −17 for Sb 5s. A shell may have gaps between its marks, so its centre is a mean and needn't be a level. Weight in a distant band can pull a mark far out, and the centre too.", "The shares of the highest filled and the lowest empty state are means over any states that are degenerate with them. Those within 0.3 eV can differ, since a flatter band nearby can outweigh that state.", "The rest of the states lies in shells that aren't named, such as most elements' outer s, or in no orbital, as between the atoms. Most metals' empty p shells aren't projected on, so their neighbours' counts and shares take in part of that weight.", "These states are calculated without spin–orbit coupling, which would split Sb 5p.", "The remaining notes are on the crystal's structure and ground state.", "The gap of a halide in r²SCAN+rVV10 is typically 25 to 35% too narrow, by our tests."], "caution": "The crystal's structure or ground state is in some doubt; see the notes after the results.", "values": {"filled_shells": {"Sb 5s": {"electrons_per_atom": 1.6, "centre_eV": -5.16, "lower_mark_eV": -8.5, "upper_mark_eV": -0.2}, "Sb 5p": {"electrons_per_atom": 1.2, "centre_eV": -3.72, "lower_mark_eV": -5.2, "upper_mark_eV": -0.4}, "F 2p": {"electrons_per_atom": 5.6, "centre_eV": -3.31, "lower_mark_eV": -5.4, "upper_mark_eV": -2.0}}, "shares_within_0.3_eV_of_the_valence_band_top_percent": {"F 2p": 49, "Sb 5s": 33, "Sb 5p": 16, "the rest": 2}, "shares_within_0.3_eV_of_the_conduction_band_bottom_percent": {"Sb 5p": 70, "F 2p": 14, "Sb 5s": 2, "the rest": 15}, "shares_of_the_highest_filled_state_percent": {"F 2p": 49, "Sb 5s": 36, "Sb 5p": 12, "the rest": 2}, "shares_of_the_lowest_empty_state_percent": {"Sb 5p": 67, "F 2p": 13, "Sb 5s": 2, "the rest": 19}}, "structure": {"cell": {"a": 7.87, "b": 5.316, "c": 8.486, "beta": 97.54}, "sites": [["Na", "4e", 0.1221, 0.2203, 0.1478], ["Sb", "4e", 0.336, 0.7366, 0.3709], ["F", "4e", 0.1221, 0.5653, 0.8488], ["F", "4e", 0.1631, 0.0353, 0.9166], ["F", "4e", 0.2623, 0.5997, 0.157], ["F", "4e", 0.394, 0.0449, 0.2332]], "relaxed_in": "r²SCAN+rVV10", "starting_structure": "a measured one from the Crystallography Open Database"}, "ground_state": {"method": "r²SCAN+rVV10", "program": "our DFT code", "energy_above_hull_meV_per_atom": 0, "magnetic_order": "none"}, "notes_on_the_results": {"notes": ["The remaining notes are on the crystal's structure and ground state.", "Its volume ends 8% smaller than in the measured structure from which it began. The calculation leaves out thermal and zero-point expansion.", "Learned potentials relaxed some other structures of this formula and put them higher, and DFT didn't calculate them, so one may still be lower."]}, "run_times": {"this_property": ["Our DFT code, r²SCAN+rVV10 single point with density of states (24 atoms, 60 k-points, 539-point k-mesh for the density of states): 42 s on 16 vCPUs (AMD EPYC)."]}}